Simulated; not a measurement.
{"formula": "RbKCdF4", "space_group": "I4mm", "property": "orbital make-up of the electronic states", "method": {"name": "r²SCAN, with Löwdin's projections of the states", "program": "our DFT code", "known_error": "In our tests on 61 crystals, our DFT code and VASP agreed within 0.05 eV on a centre and 1 point on a share nine times in ten, but another choice of orbitals often changes a share by 10 to 60% of itself, and typically moves a centre by 0.1 eV, or by 0.3 for an early metal's d and 0.7 for a metal's p."}, "notes": ["Our DFT code projects the states on free atoms' orbitals, made orthogonal by Löwdin's method, and our own script averages over energy, so counts and shares are approximate.", "A shell's centre is the mean energy of the middle 80% of its filled states, over all its element's atoms, and its marks are the means around their 10% and 90% points. Its count includes its share of the bonds, so a formally empty shell has one too.", "What a shell has below the lowest energy that is counted, as in the 2s bands of N, O and F, is left out, so its count can be short.", "In our tests against measurement (in arXiv:1505.05245 and arXiv:2007.11150), r²SCAN put the d states of Zn and Cd 1.6 to 3.2 eV too high.", "The shares of the highest filled and the lowest empty state are means over any states that are degenerate with them. Those within 0.3 eV can differ, since a flatter band nearby can outweigh that state.", "These states are calculated without spin–orbit coupling, which would split Rb 4p.", "The remaining notes are on the crystal's structure and ground state.", "The gap of a halide in r²SCAN is typically 25 to 35% too narrow, by our tests."], "caution": "Some of these results are doubtful; see the notes after them.", "structure": {"cell": {"a": 4.391, "c": 13.595}, "sites": [["Rb", "2a", 0, 0, 0], ["K", "2a", 0, 0, 0.2884], ["Cd", "2a", 0, 0, 0.6442], ["F", "2a", 0, 0, 0.4811], ["F", "2a", 0, 0, 0.8057], ["F", "4b", 0, 0.5, 0.1489]], "relaxed_in": "r²SCAN", "starting_structure": "a calculated one from the Alexandria database"}, "values": {"filled_shells": {"Rb 4p": {"electrons_per_atom": 6.0, "centre_eV": -8.08, "lower_mark_eV": -8.2, "upper_mark_eV": -8.0}, "K 3p": {"electrons_per_atom": 6.0, "centre_eV": -10.97, "lower_mark_eV": -11.0, "upper_mark_eV": -10.9}, "Cd 4d": {"electrons_per_atom": 9.9, "centre_eV": -5.07, "lower_mark_eV": -5.9, "upper_mark_eV": -2.4}, "F 2p": {"electrons_per_atom": 5.8, "centre_eV": -1.73, "lower_mark_eV": -3.9, "upper_mark_eV": -0.8}}, "shares_within_0.3_eV_of_the_valence_band_top_percent": {"F 2p": 77, "Cd 4d": 22, "the rest": 2}, "shares_within_0.3_eV_of_the_conduction_band_bottom_percent": {"F 2p": 5, "the rest": 95}, "shares_of_the_highest_filled_state_percent": {"F 2p": 71, "Cd 4d": 29}, "shares_of_the_lowest_empty_state_percent": {"F 2p": 4, "the rest": 96}}, "ground_state": {"method": "r²SCAN", "program": "our DFT code", "energy_above_hull_meV_per_atom": 20, "magnetic_order": "none"}, "notes_on_the_results": {"notes": ["Energies are from the valence-band top, and states are counted down to −12 eV, or −17 for Rb 4p, K 3p and Cd 4d. A shell may have gaps between its marks, so its centre is a mean and needn't be a level. Weight in a distant band can pull a mark far out, and the centre too.", "The highest energy at which Rb 4p holds most of the states is −7.98 eV, and the next band begins 1.50 eV above that. The highest energy at which K 3p holds most of the states is −10.93 eV, and the next band begins 2.70 eV above that.", "The rest of the states lies in shells that aren't named, such as most elements' outer s, or in no orbital, as between the atoms. At the conduction-band bottom it is so large that the named shells are a poor description. Most metals' empty p shells aren't projected on, so their neighbours' counts and shares take in part of that weight."]}, "run_times": {"this_property": ["Our DFT code, r²SCAN single point with density of states (7 atoms, 6×6×6 k-mesh, 13×13×13 k-mesh for the density of states): 21 s on 16 vCPUs (Intel Xeon)."]}}